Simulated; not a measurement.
{"title": "Diffusion of Rh through θ-TaN, by N vacancies", "series": ["Guests in θ-TaN, on the N site", "Rh in conducting nitrides, on a non-metal's site"], "method": "Plane-wave PAW DFT in our DFT code, in a neutral periodic cell of the ideal crystal, of fixed size, at 0 K, with no zero-point energy or spin–orbit coupling. The learned potential PET-OMat-S 1.0 proposed starting structures, and gives none of the values. r²SCAN relaxed them with quicker settings: a 2×2×2 k-mesh, a smearing of 0.2 eV, coarser grids, larger cores for a host's late metals, and plane waves that fade out around 390 eV. r²SCAN's energies are single points at those structures, on a 6×6×6 mesh (interpolated from a coarser one) with that cutoff at 510 eV and a search for lower electronic and magnetic states, and are extrapolated from a smearing of 0.1 eV to none. PBEsol, RPBE and optB86b-vdW gave single points on the coarse mesh, with spin only where r²SCAN has moments and with those structures stretched to each one's own lattice, and take r²SCAN's correction for the mesh. Tantalum has 13 valence electrons.", "search": "The potential found 9 forms and tried 52 paths between them. r²SCAN then made 12 relaxations, screened the saddles that could matter by single points, and made 8 climbing-image elastic bands, from bent starts. No saddle's vibrations were calculated. The search allows one vacancy, within 5.2 Å of the guest, and at most one host atom on a wrong site, so it leaves out clusters of vacancies. This is diffusion through the perfect lattice, while in a real film grain boundaries are often much faster.", "definitions": "The migration barrier is the highest saddle of the lowest path found on which the guest can travel without end, over the defect's lowest form. The pair has to travel as a whole, so the vacancy must also get round the guest, or leave it and come back. A binding energy is positive where the two attract. The activation energies are the highest saddle over the lone guest on its site, with and without the cost of making the vacancy, and hold at low temperature while few guests are paired. But where a vacancy costs less than the binding energy, most guests on these sites are paired in equilibrium, so the one with equilibrium vacancies counts from the pair, and equals the migration barrier. Clusters aren't allowed for. A guest that prefers another sort of site has to pay that difference too. A removed host atom goes to a reservoir at either of two limits. Each is where the host meets that pure element (body-centred cubic Ta; N₂ gas) or, if that comes first, where the other element's vacancies cost nothing. Each method has its own limits, which are named as in r²SCAN. These are outer bounds, which ignore antisites, the host's other compounds and any that the guest would form. A relaxation volume is by how much the defect would swell the crystal at a fixed shape (which the bulk modulus also assumes), and directions are on the conventional cell's three axes.", "known_errors": "Against measurements, the main method's activation energies with equilibrium vacancies, taken at a pure element's chemical potential or midway between the two and not at these records' narrower limits, were 51% off on average (2.25 eV, and at worst 101% too high, for Mo in MoSi₂) for 10 cases in TiC, ZrC, NbC, NiAl, MoSi₂, TiSi₂, CoSi₂ and TiN, and 9 were too high. That misses our mark for the values. The other functionals erred alike. The cell's size and the search's limits explain a part. The rest, which wasn't tested, is probably that real samples are off stoichiometry, and diffuse by clusters of defects or along boundaries. So diffusion in a real film may be many decades faster. The barrier wasn't checked apart from the other terms. In tests, a final mesh 1.6 times as dense moved 9 barriers by 0.01 eV on average (0.4% of their size, and 0.03 eV at most), and 21 vacancies' formation energies by 0.03 eV on average (1.4% of their size, and 0.13 eV at most). Cells of twice the size moved 14 barriers by 0.09 eV on average (3.0% of their size, and 0.39 eV at most), and 12 vacancies' formation energies by 0.07 eV on average (2.3% of their size, and 0.29 eV at most). VASP in our DFT code's place moved 7 barriers by 0.01 eV on average (0.3% of their size, and 0.02 eV at most), and 4 vacancies' formation energies by 0.01 eV on average (0.3% of their size, and 0.02 eV at most). The search can miss a lower path or form. Of 53 routes that a test searched again, twice as hard and with other potentials, 4 ended with a saddle or a resting form over 0.1 eV lower, and 2 with one that much higher, by up to 23% of the barrier. Binding energies are less sure in proportion. The denser mesh moved 7 of them by 0.03 eV on average (9% of their size, and 0.06 eV at most), and the larger cells moved 10 by 0.04 eV (10%, and 0.14 eV at most).", "host": {"name": "θ-TaN", "structure": "WC type", "space_group": "P-6m2 (187)", "r²SCAN lattice constants, Å": [2.936, 2.936, 2.885], "r²SCAN bulk modulus, GPa": 357, "supercell": "128 sites, at least 11.54 Å from their images", "formation energy, eV per atom": {"r²SCAN": -1.33, "PBEsol": -1.33, "RPBE": -0.94, "optB86b-vdW": -1.33}, "r²SCAN mean Bader charges, e": {"Ta": 1.66, "N": -1.66}, "r²SCAN chemical potentials, in eV from the pure elements'": {"Ta-rich": {"Ta": 0.0, "N": -2.65}, "N-rich": {"Ta": -2.65, "N": 0.0}}}, "values": {"migration barrier, eV": {"r²SCAN": 4.24, "PBEsol": 3.82, "RPBE": 3.73, "optB86b-vdW": 3.84}, "vacancy's formation energy, eV": {"against pure N": {"r²SCAN": 5.17, "PBEsol": 5.04, "RPBE": 4.18, "optB86b-vdW": 5.05}, "Ta-rich": {"r²SCAN": 2.52, "PBEsol": 2.37, "RPBE": 2.29, "optB86b-vdW": 2.38}, "N-rich": {"r²SCAN": 5.17, "PBEsol": 5.04, "RPBE": 4.18, "optB86b-vdW": 5.05}}, "activation energy with equilibrium vacancies, eV": {"Ta-rich": {"r²SCAN": 5.6, "PBEsol": 5.13, "RPBE": 4.95, "optB86b-vdW": 5.2}, "N-rich": {"r²SCAN": 8.26, "PBEsol": 7.79, "RPBE": 6.84, "optB86b-vdW": 7.87}}, "binding energy of the lowest pair, eV": {"r²SCAN": 1.16, "PBEsol": 1.07, "RPBE": 1.06, "optB86b-vdW": 1.02}, "activation energy at a fixed concentration of vacancies, eV": {"r²SCAN": 3.08, "PBEsol": 2.75, "RPBE": 2.66, "optB86b-vdW": 2.82}, "r²SCAN binding energy of a pair 5.09 Å apart, partly with the quicker settings, eV": 0.14, "the path's highest hop that moves the guest": {"in which": "an atom of N moves 2.93 Å", "its top over the lowest pair, eV": {"r²SCAN": 4.24, "PBEsol": 3.82, "RPBE": 3.73, "optB86b-vdW": 3.84}}, "directions": "That barrier is for travel within the (0 0 1) plane or any equivalent. A vacancy that goes further than 5.2 Å from the guest wasn't tried, and might open more directions at that barrier.", "migration barrier in all three dimensions (an upper bound), eV": {"r²SCAN": 4.8, "PBEsol": 4.63, "RPBE": 4.19, "optB86b-vdW": 4.53}, "agreement": "r²SCAN, PBEsol, RPBE and optB86b-vdW put the migration barrier from 3.73 to 4.24 eV, a spread of 12% of r²SCAN's value."}, "rates": {"about": "Each is log₁₀ of a rate in s⁻¹, as ν exp(−E/kT) with that functional's energy. ν is 13 THz, the frequency in a sine-shaped well of the limiting hop's r²SCAN height, length and mass. That leaves out the entropy and the number of equivalent hops, which can add two or more decades, and an error of 0.1 eV is 0.75 decades at 400 °C.", "one pair's passages over the highest saddle": {"100 °C": {"r²SCAN": -44.1, "PBEsol": -38.4, "RPBE": -37.2, "optB86b-vdW": -38.8}, "400 °C": {"r²SCAN": -18.6, "PBEsol": -15.5, "RPBE": -14.8, "optB86b-vdW": -15.7}, "800 °C": {"r²SCAN": -6.8, "PBEsol": -4.8, "RPBE": -4.4, "optB86b-vdW": -4.9}}}, "the lowest form, in r²SCAN": {"form": "The guest lies off the sites, 0.99 Å from the nearest. Empty sites: N (1.0 Å from the guest), N (2.1 Å from the guest).", "guest's nearest atoms' distances, Å": {"N": [2.27], "Ta": [2.27, 2.27, 2.34, 2.34, 2.83, 2.83]}, "guest's Bader charge, e": -1.56, "guest's Bader volume, Å³": 17.4, "guest's moment, μB": 0.0, "relaxation volume, Å³": 15.5, "atoms around the guest (x y z from it, Å)": "N 1.61 1.60 0.00; Ta -1.59 -0.20 -1.60; Ta -1.59 -0.20 1.60; Ta 1.72 -0.13 1.59; Ta 1.72 -0.13 -1.59; Ta 0.07 2.43 -1.44; Ta 0.07 2.43 1.44; Ta 0.07 -2.63 -1.46; Ta 0.07 -2.63 1.46; N -2.93 -1.00 0.00; N 0.07 -1.00 -2.96; N 0.07 -1.00 2.96; N 3.06 -0.97 0.00"}, "the highest saddle, in r²SCAN": {"on a hop in which": "an atom of N moves 2.93 Å", "that atom's nearest atoms' distances, Å": {"Ta": [2.02, 2.02, 2.27, 2.27, 2.44, 2.44], "N": [2.26]}, "guest's nearest atoms' distances, Å": {"N": [2.23], "Ta": [2.28, 2.28, 2.35, 2.35, 2.79, 2.79]}, "guest's Bader charge, e": -1.57, "guest's Bader volume, Å³": 17.6, "guest's moment, μB": 0.0, "relaxation volume, Å³": 18.0, "atoms around the guest (x y z from it, Å)": "N -0.54 -2.17 0.00; Ta -0.58 1.52 -1.60; Ta -0.58 1.52 1.60; Ta 1.05 -1.38 -1.58; Ta 1.05 -1.38 1.58; Ta -2.00 -1.24 -1.50; Ta -2.00 -1.24 1.50; Ta 2.36 1.30 1.46; Ta 2.36 1.30 -1.46; N -0.55 3.09 0.00; N 0.95 0.49 -2.96; N 0.95 0.49 2.96; N 2.44 -2.12 0.00; N -3.21 -0.63 0.00"}, "path": {"about": "Energies here are r²SCAN's with the quicker settings, over form A, which is the lowest with the final ones. These hops can be repeated without end, and each round advances the guest by 2.54 Å along [1 -1 0] on average.", "forms": {"A": {"energy, eV": 0.0, "form": "The guest lies off the sites, 0.99 Å from the nearest. Empty sites: N (1.0 Å from the guest), N (2.1 Å from the guest)."}, "B": {"energy, eV": 1.08, "form": "The guest is on a site of N, 0.02 Å from its centre. Empty site: N (5.1 Å from the guest)."}, "C": {"energy, eV": 0.35, "form": "The guest is on a site of N, 0.13 Å from its centre. Empty site: N (2.8 Å from the guest)."}}, "hops": [{"from": "A", "to": "B", "in which": "an atom of N moves 2.93 Å", "top, eV": 4.25}, {"from": "B", "to": "A", "in which": "an atom of N moves 2.93 Å", "top, eV": 4.25}, {"from": "A", "to": "C", "in which": "an atom of N moves 2.97 Å", "top, eV": 3.87}, {"from": "C", "to": "C", "in which": "an atom of N moves 2.93 Å", "top, eV": 3.6}, {"from": "C", "to": "A", "in which": "an atom of N moves 2.97 Å", "top, eV": 3.87}, {"from": "A", "to": "A", "in which": "the guest moves 1.16 Å", "top, eV": 0.73}]}, "run_times": ["r²SCAN relaxation of the perfect supercell, in our DFT code (128 atoms): 56 s on 16 vCPUs (AMD EPYC).", "r²SCAN single points at the full cutoff, on the fine mesh with a search for lower electronic states, and on the coarse mesh, in our DFT code, 2 runs (127 to 128 atoms): 532 to 615 s each on 16 vCPUs (AMD EPYC).", "single points in PBEsol, RPBE, optB86b-vdW, in our DFT code, 2 runs (127 to 128 atoms): 117 to 130 s each on 8 vCPUs (AMD EPYC).", "relaxations of a reference crystal or molecule in each functional, in our DFT code, 8 runs (1 to 2 atoms): 5 to 23 s each on 8 vCPUs (AMD EPYC).", "a search for forms and paths with the learned potential PET-OMat-S 1.0, which only proposes structures (127 atoms): 665 s on 8 vCPUs (AMD EPYC).", "a stretch of the search for the lowest path, which is many r²SCAN relaxations and elastic bands, in our DFT code (127 atoms): 252 s on one H100.", "r²SCAN single points at the full cutoff, on the fine mesh with a search for lower electronic states, and on the coarse mesh, in our DFT code, 6 runs (127 to 128 atoms): 31 to 65 s each on one H100.", "single points in PBEsol, RPBE, optB86b-vdW, in our DFT code, 2 runs (127 to 128 atoms): 10 to 62 s each on one H100.", "a search for single sites' forms with the learned potential PET-OMat-S 1.0, which only proposes structures, 2 runs (127 to 128 atoms): 86 to 379 s each on 4 vCPUs (AMD EPYC).", "r²SCAN relaxations of one site, in our DFT code, 2 runs (127 to 128 atoms): 54 to 263 s each on 8 vCPUs (AMD EPYC, AMD EPYC 9755)."]}